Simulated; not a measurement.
{"formula": "Ag4Au3Sn2", "space_group": "C2/m", "property": "electric field gradients and quadrupole couplings", "method": {"name": "r²SCAN", "program": "dft", "known_error": "These runs use's own PAW data, which differ from the ground state's."}, "notes": ["The gradients are for atoms at rest. Vzz is the tensor's principal value of largest size. A coupling is the size of eQVzz/h, for the isotope's tabulated quadrupole moment Q (Stone, IAEA, INDC(NDS)-0833, 2021). A site's number counts its element's sites in the structure's order.", "Spin–orbit coupling is left out, which can move the gradients at and beside Au and Sn. In our tests it moved some heavy elements' by next to nothing, and Bi's in Bi₂Se₃ by over half."], "caution": "Some of these results are doubtful; see the notes after them.", "structure": {"cell": {"a": 13.008, "b": 4.043, "c": 7.168, "beta": 114.25}, "sites": [["Ag", "4i", 0.2138, 0, 0.3497], ["Ag", "4i", 0.4481, 0, 0.6445], ["Au", "2a", 0, 0, 0], ["Au", "4i", 0.1202, 0, 0.6694], ["Sn", "4i", 0.3445, 0, -0.0145]], "relaxed_in": "r²SCAN", "starting_structure": "a calculated one from the Alexandria database"}, "values": {"sites": {"Ag1": {"Vzz_1e21_V_per_m2": -3.46, "asymmetry": 0.02}, "Ag2": {"Vzz_1e21_V_per_m2": -1.59, "asymmetry": 0.66}, "Au1": {"Vzz_1e21_V_per_m2": -13.2, "asymmetry": 0.26, "Vzz_axis": "at 56° to its shortest bond (to Sn)", "isotope": "197Au", "quadrupole_coupling_size_MHz": 175, "highest_NQR_line_MHz": 88.4}, "Au2": {"Vzz_1e21_V_per_m2": -6.5, "asymmetry": 0.03, "Vzz_axis": "along its bonds to Au and Sn", "isotope": "197Au", "quadrupole_coupling_size_MHz": 86.0, "highest_NQR_line_MHz": 43.0}, "Sn": {"Vzz_1e21_V_per_m2": -7.23, "asymmetry": 0.78}}}, "ground_state": {"method": "r²SCAN", "program": "dft", "energy_above_hull_meV_per_atom": 81, "magnetic_order": "none"}, "notes_on_the_results": {"notes": ["By Löwdin's projections in the DFT code, Au1's d orbitals hold 9.69 electrons, and dxy + dx²−y² − (dxz + dyz)/2 − dz² is +0.01, with z along the axis of Vzz; Au2's d orbitals hold 9.75 electrons, and dxy + dx²−y² − (dxz + dyz)/2 − dz² is +0.03, with z along the axis of Vzz. These counts move charge from anions to cations, so they compare only between sites with like neighbours, and to about 0.03 electron. A positive imbalance makes Vzz more positive, but uneven p orbitals, which aren't counted, often outweigh it.", "The gradient at Au1 and Au2 is less sure than the known error says. Those of linear gold(I) were 11 to 38% too small, and those of square-planar gold(III) up to 1.9 mm/s off, most of all where the measured one is near zero.", "At Ag1, Ag2 and Sn, a coarser mesh of k-points may change the gradient by up to a quarter, or by 0.04 × 10²¹ V/m² where it is small."]}, "run_times": {"this_property": ["r²SCAN single point with electric field gradients (9 atoms, 2,400 k-points): 66 s on 16 vCPUs (Intel Xeon).", "r²SCAN single point with electric field gradients on a coarser k-mesh as a check (9 atoms, 1,125 k-points): 4.3 min on 4 vCPUs (Intel Xeon).", "r²SCAN single point (9 atoms, 560 k-points): 27 s on 16 vCPUs (Intel Xeon).", "Together these used 42 vCPU-minutes."]}}